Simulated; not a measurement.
{"subject": "a clean grain boundary", "material": "Sn (β-tin)", "boundary": "(311) twin boundary", "method": "Plane-wave PAW DFT in our DFT code, at 0 K, without vibrations or spin–orbit coupling. The cell is a periodic bicrystal of 72 atoms, with two equivalent boundaries about 15 Å apart. r²SCAN relaxed its atoms (to 0.01 eV/Å, from a shaken start in place of the program's test for saddles) and its third vector, with the other two held at r²SCAN's bulk lattice. The boundary's energy is the bicrystal's excess over the perfect crystal, on the same k-points in the plane. The work of separation is the energy to part one boundary into two faces in the same repeat, so it has no plastic work and no larger reconstruction. The faces are as the cut leaves them, and may keep part of the boundary. r²SCAN relaxed the faces on a coarser mesh, and their energy is on the bicrystal's. The values in PBEsol and RPBE are single points on r²SCAN's structures, scaled evenly to each method's own bulk volume. The bicrystal's mesh has 50 k-points, a Gaussian smearing of 0.15 eV is extrapolated to none, and the smooth cutoff's middle is 450 eV in r²SCAN, 450 eV in PBEsol and 450 eV in RPBE. The search for lower electronic states was on for these energies.", "search": "Potentials only proposed the structures. 17,250 trials, many with annealing, varied the grains' slide and the boundary's number of atoms, in repeats of up to 2 coincidence cells. Most ran on the learned potential NEP89, and the learned potential PET-MAD ranked the best. The first two searches, which were independent, ended on the same energy. r²SCAN relaxed 4 candidates, and this is the lowest that ended soundly, or the simplest within 0.003 J/m² plus 0.7% of it. The cut is the weakest that the potential found among 48 flat and wavy ones, with the two weakest compared in r²SCAN.", "lab_check": "This sort missed its lab check, of clean boundaries in metals. The median of three of our higher-energy boundaries stood for a polycrystal. The energies were measured hot, and ours are at 0 K. Works of separation are unchecked.", "our_tests": "These are of samples from all our crystals. Of 62 boundaries searched again, about three times as long and from other seeds, 4 fell by 3 to 5% in energy and no other by over 1%. In 30, grains 1.7 times as thick changed the energy by 1.3% on average (at most 6.5%), and the excess volume by 0.03 Å (10% of its mean). Relaxing 13 again, with no symmetry and the program's own tolerances and test for saddles, left 12 within 0.5%, while one grain of the other transformed. On six, VASP's r²SCAN was within 3% of our DFT code's in the work of separation, and in the energy within 4%, or 0.003 J/m² for a twin of 0.02.", "doubts": ["In our r²SCAN single points α-tin lies about 0.12 eV an atom below β-tin, and the simple hexagonal form only 0.006 above, so open or wide cores may be favoured.", "Some of these results are doubtful; see the notes after them."], "geometry": {"relation": "The upper grain is the lower one turned by 180° about the boundary's normal.", "disorientation_deg": 70, "lower_grain's_directions": {"x": "[01-1]"}, "r²SCAN_lattice_constants_A": [5.883, 5.883, 3.189], "in_series": ["twins by 180° about the boundary's normal"]}, "boundary_energy_J_m2": {"r²SCAN": 0.29, "PBEsol": 0.339, "RPBE": 0.211}, "work_of_separation_J_m2": {"r²SCAN": 0.75, "PBEsol": 1.01, "RPBE": 0.5}, "r²SCAN_plain_faces": {"about": "r²SCAN relaxed the perfect crystal's slab, 14 Å thick or more and in its smallest repeat, at the flat cut on this plane that the potential found weakest. Where the grains' planes differ, it's the mean of their two slabs. The work to those faces is the work of that cleaving less the boundary's energy. ", "work_of_cleaving_the_perfect_crystal_J_m2": 0.94}, "r²SCAN_form": {"about": "A bond joins atoms within 4.12 Å. An atom is disturbed if its nearest shells, of twelve or more atoms, lie, as a root mean square, over a tenth of the shortest bond from their places in either grain. A hole's radius is the distance from its middle to the nearest nucleus. Counts are for one boundary.", "excess_volume_A3_per_A2": 0.34, "repeat_in_coincidence_cells": 1, "repeat's_area_A2": 68.7, "the_boundary's_plane_is": "no mirror or glide plane", "disturbed_atoms_per_nm2": 34.9, "net_bonds_missing_per_nm2": 2.9, "bonds_cut_in_separation_per_nm2": 32.0, "shortest_distances_A": {"bicrystal": {"Sn–Sn": 2.91}, "bulk": {"Sn–Sn": 3.05}}, "roomiest_hole's_radius_A": {"bicrystal": 2.61, "bulk": 2.27}}, "r²SCAN_sites": {"about": "The 12 most disturbed of the boundary's unlike sites, and then the bulk's.", "columns": ["element", "height_over_the_boundary_A", "in_each_repeat", "bonds", "shortest_bond_A", "mean_bond_A", "voronoi_volume_A3", "bader_charge_e"], "rows": [["Sn", -0.43, 1, 10, 2.95, 3.47, 30.4, 0.01], ["Sn", 1.69, 1, 10, 2.91, 3.46, 28.9, -0.01], ["Sn", -0.43, 1, 8, 2.99, 3.31, 29.1, -0.03], ["Sn", 0.24, 1, 8, 2.95, 3.3, 29.1, -0.03], ["Sn", -1.76, 1, 11, 2.99, 3.44, 28.6, 0.03], ["Sn", -1.15, 1, 8, 2.91, 3.32, 29.4, 0.0], ["Sn", 0.25, 1, 12, 3.03, 3.54, 29.3, 0.0], ["Sn", 1.19, 1, 9, 2.94, 3.39, 29.4, 0.01], ["Sn", -2.98, 1, 10, 2.95, 3.38, 27.3, 0.01], ["Sn", 1.96, 1, 11, 2.99, 3.45, 28.6, 0.05], ["Sn", -1.69, 1, 9, 3.0, 3.41, 29.5, 0.0], ["Sn", 2.6, 1, 10, 2.98, 3.41, 28.0, -0.01], ["Sn", "bulk", null, 10, 3.05, 3.37, 27.6, 0.0]]}, "r²SCAN_other_forms": [{"repeat_in_coincidence_cells": 2, "boundary_energy_J_m2": 0.299, "excess_volume_A3_per_A2": 0.34}, {"repeat_in_coincidence_cells": 1, "boundary_energy_J_m2": 0.3, "excess_volume_A3_per_A2": 0.4}], "r²SCAN_structure": {"about": "The relaxed bicrystal, in Cartesian Å. One boundary lies at z = 14.80, and the other at about 0.", "cell": [[6.692, 0.0, 0.0], [2.134, 10.264, 0.0], [0.0, 0.0, 29.609]], "atoms": ["Sn 5.97 0.04 0.24", "Sn 4.45 10.15 0.25", "Sn 5.65 6.65 1.19", "Sn 2.76 6.68 1.69", "Sn 0.51 2.37 1.96", "Sn 3.43 2.88 2.34", "Sn 7.35 8.65 2.60", "Sn 4.03 9.17 3.14", "Sn 5.73 4.62 3.47", "Sn 2.01 5.05 3.99", "Sn 4.06 0.75 4.33", "Sn 0.31 1.07 4.69", "Sn 4.27 6.84 5.14", "Sn 7.27 7.43 5.50", "Sn 2.40 2.85 6.04", "Sn 5.42 3.50 6.33", "Sn 2.75 9.13 6.77", "Sn 5.72 9.71 7.06", "Sn 7.61 5.23 7.57", "Sn 3.89 5.72 7.95", "Sn 5.82 1.19 8.25", "Sn 2.09 1.67 8.81", "Sn 6.10 7.49 9.09", "Sn 2.34 8.10 9.69", "Sn 4.26 3.44 10.00", "Sn 7.26 3.92 10.28", "Sn 4.63 9.74 10.75", "Sn 5.41 0.32 11.16", "Sn 2.73 5.71 11.46", "Sn 5.61 6.25 11.83", "Sn 1.11 1.64 12.53", "Sn 7.46 8.25 13.04", "Sn 3.96 2.41 13.11", "Sn 6.48 4.06 13.65", "Sn 4.55 7.91 14.37", "Sn 2.11 5.91 14.37", "Sn 2.85 10.23 15.04", "Sn 4.38 0.12 15.06", "Sn 3.18 3.61 15.99", "Sn 6.07 3.59 16.49", "Sn 8.32 7.90 16.76", "Sn 5.39 7.39 17.15", "Sn 1.47 1.61 17.40", "Sn 4.80 1.10 17.94", "Sn 3.10 5.65 18.28", "Sn 6.81 5.21 18.80", "Sn 4.77 9.51 19.14", "Sn 8.52 9.19 19.50", "Sn 4.55 3.43 19.95", "Sn 1.56 2.83 20.30", "Sn 6.42 7.41 20.84", "Sn 3.41 6.77 21.13", "Sn 6.07 1.13 21.58", "Sn 3.11 0.55 21.86", "Sn 1.22 5.03 22.37", "Sn 4.93 4.54 22.75", "Sn 3.01 9.08 23.06", "Sn 6.73 8.59 23.61", "Sn 2.73 2.77 23.90", "Sn 6.49 2.17 24.49", "Sn 4.56 6.82 24.80", "Sn 1.57 6.35 25.08", "Sn 4.20 0.52 25.56", "Sn 3.42 9.94 25.96", "Sn 6.10 4.55 26.26", "Sn 3.22 4.01 26.63", "Sn 7.71 8.62 27.33", "Sn 1.36 2.01 27.85", "Sn 4.87 7.86 27.92", "Sn 2.35 6.20 28.46", "Sn 6.71 4.35 29.18", "Sn 4.27 2.35 29.18"]}, "notes_on_the_results": {"doubts": ["With all its atoms free, the cleaved cell's thin grains or its second boundary changed, and r²SCAN's work of separation was 0.71 J/m². So the half of it around that boundary was held, which can leave the work a few per cent high.", "The grains are distorted even in their middles (an atom's neighbours lie up to 0.17 Å from their places), so the two boundaries interact. ", "Its other forms may differ from it only in their grains' thickness.", "67% of the cell's atoms fit neither grain, so this is a wide layer, perhaps of another phase, whose energy needn't be a sharp boundary's and may depend on the cell."]}, "run_times": ["search for the boundary's low forms, on the learned potential NEP89 (in LAMMPS) and the learned potential PET-MAD, 6 runs: 750 to 1,005 s each on 16 vCPUs (AMD EPYC, Intel Xeon).", "r²SCAN relaxation of the bulk, in our DFT code (2 atoms): 117 s on 16 vCPUs (AMD EPYC).", "r²SCAN relaxation of one form of the boundary, with single points of it and of the perfect crystal, in our DFT code, 3 runs (72 to 74 atoms): 465 to 636 s each on 16 vCPUs (AMD EPYC, Intel Xeon).", "r²SCAN relaxation of one form of the boundary, with single points of it and of the perfect crystal, in our DFT code (148 atoms): 842 s on 32 vCPUs (AMD EPYC 9755).", "r²SCAN single points of the bicrystal and the perfect crystal, in our DFT code, 3 runs (72 to 148 atoms): 22 to 29 s each on one H100.", "search for the weakest cut, on the learned potential PET-MAD, 2 runs (72 atoms): 49 to 76 s each on 16 vCPUs (Intel Xeon).", "r²SCAN relaxation and single point of the cleaved cell, in our DFT code, 5 runs (36 to 72 atoms): 15 to 31 s each on one H100.", "PBEsol relaxation of the bulk, in our DFT code (2 atoms): 77 s on 16 vCPUs (AMD EPYC).", "PBEsol single points of the bicrystal and the perfect crystal, in our DFT code (72 atoms): 18 s on one H100.", "PBEsol single point of the cleaved cell, in our DFT code (72 atoms): 16 s on one H100.", "RPBE relaxation of the bulk, in our DFT code (2 atoms): 103 s on 16 vCPUs (AMD EPYC).", "RPBE single points of the bicrystal and the perfect crystal, in our DFT code (72 atoms): 21 s on one H100.", "RPBE single point of the cleaved cell, in our DFT code (72 atoms): 19 s on one H100.", "search for the perfect crystal's weakest flat cut, on the learned potential PET-MAD (36 atoms): 37 s on 8 vCPUs (AMD EPYC)."]}